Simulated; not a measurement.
{"formula": "C12H18N8O6", "space_group": "P-1", "property": "relaxed structure and formation energy", "method": {"name": "r²SCAN+rVV10", "program": "dft", "known_error": "On molecular and organic crystals with hydrogen in our tests, none with a Hubbard U, it put 14 formation energies 0.1 eV per atom below their measured enthalpies, and made volumes 5% too small, on average. Its competing phases and elements may have used any of our builds. Put on one zero, their energies agreed within 0.13 meV per atom in nine of ten, but about one magnetic run in fifty ended in another state."}, "notes": ["The hull is built from a list of measured and predicted phases of these elements, in the same method. Most of those were relaxed by a learned potential and then loosely by DFT, which in a few left the potential's cell as it was.", "The formation energy leaves out zero-point energy, which matters with so much hydrogen, and in our tests those of compounds rich in N–H bonds lay 0.06 to 0.19 eV per atom below their measured enthalpies.", "The cohesive energy is relative to free atoms, and not to free molecules.", "An organic compound can lie far above the hull and still keep, since its bonds change only over high barriers.", "The groups are judged by their atoms' distances, and leave out bonds to metals.", "A label such as C1 counts that element's sites, in the structure's order.", "The formation energy is relative to graphite, H₂ molecules, O₂ molecules and N₂ molecules.", "Our list of phases has no other structure of this formula, so none was compared.", "In a crystal of molecules, the gap in r²SCAN+rVV10 was typically 35 to 45% narrower than by G₀W₀ in our tests."], "structure": {"cell": {"a": 4.637, "b": 7.476, "c": 12.053, "alpha": 99.75, "beta": 97.39, "gamma": 110.19}, "sites": [["C", "2i", 0.0345, 0.4143, 0.016], ["C", "2i", 0.189, 0.2092, 0.2579], ["C", "2i", 0.2571, 0.7723, 0.0101], ["C", "2i", 0.3496, 0.2591, 0.3719], ["C", "2i", 0.3778, 0.9702, 0.2073], ["C", "2i", 0.473, 0.8462, 0.6005], ["H", "2i", 0.0436, 0.2881, 0.2328], ["H", "2i", 0.1343, 0.45, 0.1079], ["H", "2i", 0.2088, 0.3875, 0.9695], ["H", "2i", 0.1972, 0.892, 0.9874], ["H", "2i", 0.3322, 0.8203, 0.516], ["H", "2i", 0.3289, 0.0712, 0.6604], ["H", "2i", 0.3293, 0.3727, 0.435], ["H", "2i", 0.4281, 0.7495, 0.9604], ["H", "2i", 0.468, 0.2465, 0.8379], ["O", "2i", 0.0644, 0.5775, 0.3529], ["O", "2i", 0.0999, 0.1844, 0.613], ["O", "2i", 0.2962, 0.4063, 0.7743], ["N", "2i", 0.1107, 0.3396, 0.6786], ["N", "2i", 0.1993, 0.069, 0.177], ["N", "2i", 0.4107, 0.832, 0.1311], ["N", "2i", 0.4619, 0.989, 0.6822]], "relaxed_in": "r²SCAN+rVV10", "before_relaxation": {"source": "a measured one from the Crystallography Open Database", "space_group": "P-1", "cell": {"a": 4.893, "b": 7.439, "c": 12.604, "alpha": 99.96, "beta": 101.18, "gamma": 108.33}, "sites": [["C", "2i", 0.0296, 0.4102, 0.0121], ["C", "2i", 0.2171, 0.2053, 0.2576], ["C", "2i", 0.2531, 0.7679, 0.0129], ["C", "2i", 0.3797, 0.2514, 0.3686], ["C", "2i", 0.3973, 0.9665, 0.2061], ["C", "2i", 0.4462, 0.853, 0.6059], ["H", "2i", 0.0974, 0.2765, 0.2388], ["H", "2i", 0.1357, 0.4403, 0.0902], ["H", "2i", 0.1577, 0.3794, 0.9677], ["H", "2i", 0.2007, 0.8752, 0.9928], ["H", "2i", 0.3314, 0.8269, 0.5331], ["H", "2i", 0.3316, 0.0626, 0.6699], ["H", "2i", 0.3691, 0.3494, 0.4227], ["H", "2i", 0.3792, 0.7385, 0.9671], ["H", "2i", 0.4581, 0.2284, 0.8481], ["O", "2i", 0.0699, 0.5715, 0.3521], ["O", "2i", 0.0813, 0.1913, 0.6182], ["O", "2i", 0.2737, 0.4095, 0.7745], ["N", "2i", 0.0957, 0.345, 0.6808], ["N", "2i", 0.2215, 0.0673, 0.1773], ["N", "2i", 0.4208, 0.8288, 0.1306], ["N", "2i", 0.4401, 0.995, 0.6865]]}}, "values": {"formation_energy_eV_per_atom": -0.198, "energy_above_hull_meV_per_atom": 352, "cohesive_energy_eV_per_atom": 4.52, "band_gap_eV": 3.09, "gap_is_direct": true, "least_direct_gap_eV": 3.09, "density_g_per_cm3": 1.62, "volume_Å3_per_atom": 8.6, "magnetic_order": "none", "covalent_groups_of_non_metals_per_formula_unit": {"C12H18N6": 1, "NO3": 2}, "dimensions_of_bonding": 0, "is_polar": false, "nearest_neighbours_Å": {"H–N": 1.02, "C–H": 1.08, "O–N": 1.24, "C–N": 1.32}, "neighbours": {"C1": "2 H at 1.09 Å (108° apart) and 2 C at 1.52 Å (C–C–C 113°)", "C2 and C6": "1 H at 1.08 to 1.09 Å, 1 N at 1.32 to 1.34 Å and 1 C at 1.37 to 1.40 Å (N–C–C 119 to 124°)", "C3": "2 H at 1.09 Å (109° apart), 1 N at 1.46 Å and 1 C at 1.52 Å (N–C–C 112°)", "C4": "1 H at 1.08 Å and 2 C at 1.37 and 1.40 Å (C–C–C 117°)", "C5": "3 N (1 at 1.33, 1 at 1.34 and 1 at 1.37 Å)", "H1, H2, H3, H4, H5, H7 and H8": "1 C at 1.08 to 1.09 Å", "H6": "1 N at 1.05 Å, facing 1 O at 1.67 Å (N–H···O 174°)", "H9": "1 N at 1.02 Å, facing 1 O at 1.86 Å (N–H···O 172°)", "O1, O2 and O3": "1 N at 1.24 to 1.27 Å", "N1": "3 O (1 at 1.24, 1 at 1.25 and 1 at 1.27 Å)", "N2": "2 C at 1.32 and 1.34 Å (117° apart)", "N3 and N4": "1 H at 1.02 to 1.05 Å and 2 C at 1.33 to 1.46 Å (C–N–C 121 to 124°)"}, "lowest_mixture_of_other_formulas": [{"formula": "NH4CH2O2N", "space_group": "Ibam", "share_of_atoms": 0.75, "formation_energy_eV_per_atom": -0.731, "structure_is_from": "the Materials Project"}, {"formula": "C", "share_of_atoms": 0.204}, {"formula": "N2", "space_group": "P4_2/mnm", "share_of_atoms": 0.045, "formation_energy_eV_per_atom": -0.047, "structure_is_from": "the Materials Project"}], "energy_above_that_mixture_meV_per_atom": 352}, "measured": ["Measured at 294 K: a = 4.893 Å, b = 7.439 Å, c = 12.604 Å, α = 99.96°, β = 101.18° and γ = 108.33° (Dalton Transactions, 2005; COD 7008794). The relaxed volume is 8.5% smaller. In the measured cell, the relaxed fractional coordinates put every atom but H within 0.19 Å of its measured place, and every H within 0.34 Å. A measured place of H is often rough, above all where it was found with X-rays, which hardly see H and put it too near the atom that it is bonded to.", "Measured: volume 9.40 Å³/atom (294 K, diffraction)."], "notes_on_the_results": {"notes": ["DFT reaches this structure both by itself and after a learned potential has taken the relaxation's first steps. No distortion of lower symmetry was looked for, except any that an order of spins or orbitals brings, so the crystal may be unstable against one.", "Its volume ends 8% smaller than in the measured structure from which it began. The calculation leaves out thermal and zero-point expansion.", "The strongest bonds, judged by their lengths, form separate C₁₂H₁₈N₆ and NO₃ groups, and the shortest contact between those is H–O at 1.67 Å. Between atoms other than H it is O–N at 2.72 Å.", "No moments survive from a start with parallel spins.", "The band gap is direct, at a point near k = (0.51, −0.26, 0.07). The valence bands are as high at a point near k = (−0.51, 0.15, 0.15), to within 0.01 eV. Here k is in the reciprocal axes of the conventional cell."]}, "run_times": {"relaxation_and_ground_state": ["The learned potential PET-MAD, first guess at the structure, which DFT may not use (44 atoms): 35 s on 4 vCPUs (AMD EPYC).", "r²SCAN+rVV10 single point, 2 runs (44 atoms, 24 k-points, spin-polarised): 8 to 11 s each on 16 vCPUs (AMD EPYC).", "r²SCAN+rVV10 relaxation, 5 runs (44 atoms): from 7 s (30 k-points, 2 steps) to 33 s (24 k-points, 17 steps) on 16 vCPUs (AMD EPYC), summing to 87 s.", "r²SCAN+rVV10 single point with band energies, 3 runs (44 atoms, 30 k-points): from 9 s (bands at 15 k-points) to 16 s (bands at 45 k-points) on 16 vCPUs (AMD EPYC), summing to 40 s.", "Together these used 41 vCPU-minutes."]}}